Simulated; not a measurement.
{"formula": "YRuSb", "space_group": "Pnma", "property": "optical response and colour of a metal", "method": {"name": "r²SCAN", "program": "dft", "known_error": "In our tests on 21 metals, its reflectance near 633 nm missed the measured one by 4 percentage points in the median, but by 19 to 28 in copper, TiN and AuAl₂, and in an earlier test by 38 in VN."}, "notes": ["The spectrum is that of independent particles, without local fields or spin–orbit coupling. The free electrons' damping isn't calculated, but taken as 0.1 eV. The transitions between bands are smeared by 0.1 eV, and their lifetimes, which would smooth peaks and dips, are left out.", "A reflectance is a flat surface's at normal incidence, and the colour is that of its mirror reflection in daylight. They and ε are means over polarisations. The film is free-standing and has that mean ε, and the sunlight is AM1.5G. The sphere is far smaller than the wavelength, and a value for a range is a mean over photon energy.", "The lowest plasmon is taken as the first energy at which ε₁ rises through zero with an ε₂ under 2, or under 5 if that zero is sharp. The strongest peak of energy loss can lie far higher. Over 8 eV ε₁ often grazes zero, so the plasmon can be many eV wide, and another zero could have counted. Its energy hasn't been tested against measurement."], "values": {"unscreened_plasma_energy_of_free_electrons_eV": 1.88, "least_unscreened_plasma_energy_over_polarisations_eV": 1.63, "polarisation_of_plasmon_and_onset": "along b", "lowest_plasmon_eV": 17.4, "interband_onset_eV": null, "reflectance_percent": {"450 nm": 43, "550 nm": 44, "633 nm": 44, "650 nm": 44}, "permittivity_at_633_nm": {"ε1": 6.9, "ε2": 15}, "interband_ε2": {"0.5 eV": 26, "0.75 eV": 29, "1 eV": 29, "1.25 eV": 25, "1.5 eV": 19, "2 eV": 15, "3 eV": 12, "5 eV": 9.5}, "colour_CIELAB": {"L*": 72, "a*": -1, "b*": 2, "C*": 2}, "sunlight_absorbed_by_an_opaque_piece_percent": 52, "daylight_through_a_10_nm_film_percent": 29, "width_of_hyperbolic_range_eV": 0.0, "absorption_of_a_small_sphere_in_water_um2_per_um3": {"400 to 700 nm": 14, "700 to 1350 nm": 5.5}, "mean_interband_ε2_from_800_to_2500_nm": 25}, "structure": {"cell": {"a": 7.212, "b": 4.569, "c": 7.689}, "sites": [["Y", "4c", 0.0083, 0.25, 0.2021], ["Ru", "4c", 0.3487, 0.25, 0.9403], ["Sb", "4c", 0.214, 0.25, 0.6089]], "relaxed_in": "r²SCAN", "starting_structure": "a calculated one from the Alexandria database"}, "ground_state": {"method": "r²SCAN", "program": "dft", "energy_above_hull_meV_per_atom": 117, "magnetic_order": "none"}, "notes_on_the_results": {"notes": ["The free electrons' plasma energy is 1.88 eV (1.6 along a, 2.1 along b and 1.9 along c). The plasmon is given for light polarised along b, where the crystal conducts best. That polarisation's ε₁ first rises through zero at 0.32 eV, but with an ε₂ of 18 that is too damped to count as a plasmon. The lowest zero that is sharp, or has little loss, is the plasmon at 17.40 eV.", "Up to 8 eV, the mean ε₂ of the transitions between bands has a local peak of 29 at 1.0 eV. For light polarised along b, the ε₂ of the transitions between bands is already over 1 at 0.3 eV, the lowest energy that is looked at, so no onset is given. A clear window, in which it stays under 1 just above the plasmon, is looked for only where the plasmon lies under 5 eV.", "At 633 nm, depending on the polarisation, it reflects 40% along a, 47% along b and 45% along c, a contrast of 7 points.", "The absorption of a small sphere of it in water has no strong, clear peak between 0.5 and 5 eV, but rises to 45 μm² per μm³ by 5 eV. The sphere's plasmon needs ε₁ near −3.5 and a small ε₂.", "From 5.76 eV to 5.97 eV, ε₁ is negative for one polarisation and positive for another, and that is the widest of several such stretches. But to count as hyperbolic it has to be larger in size than ε₂ in both, and no such range is 0.05 eV wide. Within that stretch it comes nearest at 5.84 eV, where ε is 0.96 + 6.7i along a, −0.35 + 8.5i along b and 0.90 + 8.6i along c."]}, "run_times": {"this_property": ["r²SCAN single point with independent-particle optics (12 atoms, 224 k-points, 112-point k-mesh for the optics, 199 bands, k·p interpolation between the k-points): 2.4 min on 4 vCPUs (AMD EPYC)."]}}